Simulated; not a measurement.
{"formula": "TeSe2", "space_group": "R-3m", "property": "point defect", "of": {"defect": "Nb on Te's site"}, "method": {"name": "HSE06 supercell at one k-point, with the atoms held where r²SCAN+rVV10 left them after a search in PBEsol, and corrected for its size", "program": "VASP 6.6.1, with our DFT code for the band gap and the permittivities, and pydefect 0.10.1 for the correction", "known_error": "Twenty donors' levels were 0.13 eV from measured ones on average, but the eight deeper than 0.1 eV were 0.3 off and the worst 1.2."}, "notes": ["Charges from +1 to −1 were calculated, in a supercell of 48 atoms whose images lie 11.0 Å apart. There, at one mean-value k-point, away from Γ, VASP relaxed eleven defect structures with PBEsol, and then, with r²SCAN+rVV10, the best at each charge that the defect held. A relaxation stops, often at its first step in the second functional, once it is predicted to gain under 4 meV more in the first or 8 meV in the second, and that gain is counted. One that runs out of steps may have up to 50 meV left. The size correction (after Kumagai and Oba) uses a static permittivity of 10 to 165 by axis, from our DFT code's perturbation theory with r²SCAN. That functional gives this crystal a direct gap of only 0.25 eV, so the permittivity is a rough one, from a coarse k-mesh that avoids the points of high symmetry.", "Where Nb has a partly filled d or f shell, its levels are less sure, since its structures and spins come from semilocal functionals, and a hybrid too can misplace such a shell.", "Only the nearest neighbours are listed, so longer bonds may be left out.", "A shallow level's depth isn't the hybrid's own, since the model takes its mass and permittivity from the study in r²SCAN.", "The remaining notes are on the crystal's structure and ground state.", "The ground state's two gaps alone don't show whether spin–orbit coupling has inverted the bands.", "With spin–orbit coupling a gap in r²SCAN+rVV10 is usually too narrow, unless the bands are inverted, so it needn't be nearer the real one than the gap without."], "caution": "The crystal's structure or ground state is in some doubt; see the notes after the results.", "structure": {"cell": {"a": 3.937, "c": 18.792}, "sites": [["Te", "3a", 0, 0, 0], ["Se", "6c", 0, 0, 0.2448]], "relaxed_in": "r²SCAN+rVV10", "starting_structure": "a calculated one from the Alexandria database"}, "values": {"host_band_gap_eV": 0.41, "stable_charges": [1, 0], "transition_levels": [{"charges": "+1/0", "above_valence_band_eV": 0.41, "below_conduction_band_eV": 0.0, "kind": "shallow donor"}]}, "ground_state": {"method": "r²SCAN+rVV10", "program": "our DFT code", "energy_above_hull_meV_per_atom": 19, "magnetic_order": "none"}, "notes_on_the_results": {"notes": ["VASP then ran HSE06 on two of the defect's structures and on the perfect cell, with the atoms held. Those are the states that were stable in r²SCAN or might become so, with any other spin that lay lowest in PBEsol but that neither of the two could hold, and the hybrid hasn't tested any other charge. The valence-band top is the perfect cell's highest level, moved by r²SCAN's step from its k-point to the true top, and the gap of 0.4 eV is HSE06's by our DFT code. These values leave out spin–orbit coupling, which narrows the ground state's gap by 0.12 eV.", "As the Fermi level rises through the gap, the defect's charge goes from +1 to 0. (+1/0) is shallow: no deeper state of its electron was found, and a hydrogen-like model with a calculated band mass of 0.12 free-electron masses binds it by under 0.01 eV. No negative state was found to be stable in the gap.", "Counting from the valence-band top, the study from r²SCAN+rVV10's energies, in the same gap, has (+1/0) shallow, under 0.01 eV from the conduction-band bottom by a hydrogen-like model.", "At a charge of +1, it has 6 Se at 2.62 Å, where Te had 6 Se at 2.82 Å.", "The remaining notes are on the crystal's structure and ground state.", "The crystal lies 19 meV per atom above another structure of this formula, one from the Materials Project in space group C2, whose strongest bonds, judged by their lengths, form chains.", "In r²SCAN+rVV10, a gap as narrow as this crystal's is often half the real one, or less."]}, "run_times": {"this_property": ["Our DFT code, r²SCAN single point, 2 runs (3 atoms): 6 s (108 k-points) and 6 s (500 k-points) on 4 vCPUs (AMD EPYC).", "Our DFT code, r²SCAN single point with band energies, 5 runs (3 atoms, 256 k-points): from 5 s (bands at 15 k-points) to 9 s (bands at 156 k-points) on 4 vCPUs (AMD EPYC), summing to 31 s.", "Our DFT code, HSE06 single point with band energies, 2 runs (3 atoms, 196 k-points, bands at 3 k-points): 26 to 27 s each on 16 vCPUs (AMD EPYC).", "Our DFT code, r²SCAN DFPT permittivity and Born charges with their ground state (3 atoms, 108 k-points): 91 s on 4 vCPUs (AMD EPYC).", "Our DFT code, r²SCAN DFPT Γ-point phonons with their ground state (3 atoms, 108 k-points): 2.6 min on 4 vCPUs (AMD EPYC).", "pydefect, finite-size charge corrections, 12 runs: 3 to 4 s each on 4 vCPUs (AMD EPYC), summing to 41 s.", "Its runs, timed or not, include those on the perfect crystal, and the semilocal search for the defect's structures."]}}